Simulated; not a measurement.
{"formula": "Na2S2", "space_group": "P6_3/mmc", "property": "Seebeck coefficient against doping and temperature", "of": {"carriers": "electrons"}, "method": {"name": "Boltzmann equation at a constant relaxation time, on r²SCAN's bands with spin–orbit coupling", "program": "The DFT code and BoltzTraP2 26.3.1", "known_error": "In our only tests with gaps over 1 eV in r²SCAN, on three oxides and TiCoSb, whose gaps reach 2.2 eV, it fell short of all 14 measured coefficients, typically by a third. Our checks add no k-points between the lines that a note describes, so a value can occasionally be off by several times what they show, above all where many bands cross near an edge, as in a supercell."}, "notes": ["Each mass is that of one parabolic band with as many electrons and the same conductivity or Seebeck coefficient.", "The values without an axis are for grains of all orientations side by side.", "While one sign of carrier conducts, the coefficient depends on how the relaxation time changes with energy, and not on its length. The second set of values has scattering in proportion to the density of states, which in doped crystals missed measurements by more, nearly always falling short, and sometimes had the wrong sign.", "The highest power factor is sought among the dopings of 10¹⁷ to 10²¹ per cm³ that give the coefficient the carriers' own sign, and leave the Fermi level within 0.5 eV of the gap.", "Doping only moves the Fermi level in the static crystal's bands, which is crude at 10²¹ per cm³. Phonon drag and polarons are left out, and whether the crystal can be so doped or so heated isn't calculated.", "The remaining notes are on the crystal's structure and ground state.", "The gap in r²SCAN is typically 20 to 30% too narrow, by our tests."], "structure": {"cell": {"a": 4.457, "c": 10.214}, "sites": [["Na", "2a", 0, 0, 0], ["Na", "2c", "1/3", "2/3", 0.25], ["S", "4f", "1/3", "2/3", 0.6443]], "relaxed_in": "r²SCAN", "starting_structure": "a calculated one from the Materials Project"}, "values": {"net_doping_per_cm3": [1e+18, 1e+19, 1e+20, 1e+21], "seebeck_coefficient_microvolt_per_K": {"300 K": [-421, -230, -81, -24], "600 K": [-517, -322, -146, -50], "900 K": [-578, -381, -197, -77]}, "seebeck_coefficient_with_scattering_by_density_of_states_microvolt_per_K": {"300 K": [-369, -180, -44, 0], "600 K": [-458, -263, -92, -4], "900 K": [-511, -314, -131, -12]}, "seebeck_coefficient_by_axis_microvolt_per_K": {"a": {"300 K": [-418, -227, -78, -21], "600 K": [-512, -317, -141, -42], "900 K": [-570, -373, -188, -62]}, "c": {"300 K": [-423, -232, -84, -26], "600 K": [-522, -326, -151, -55], "900 K": [-585, -388, -204, null]}}, "conductivity_over_relaxation_time_1e18_per_ohm_m_s": {"300 K": [0.049, 0.49, 4.4, 28], "600 K": [0.045, 0.44, 4.1, 28], "900 K": [0.04, 0.4, 3.8, 27]}, "conductivity_over_relaxation_time_by_axis_1e18_per_ohm_m_s": {"a": {"300 K": [0.036, 0.36, 3.1, 17], "600 K": [0.032, 0.32, 2.9, 17], "900 K": [0.028, 0.28, 2.6, 16]}, "c": {"300 K": [0.075, 0.74, 6.8, 50], "600 K": [0.07, 0.69, 6.5, 49], "900 K": [0.064, 0.64, 6.1, 48]}}, "undoped_seebeck_coefficient_microvolt_per_K": {"900 K": -462}, "undoped_seebeck_coefficient_with_scattering_by_density_of_states_microvolt_per_K": {"900 K": -871}, "undoped_seebeck_coefficient_by_axis_microvolt_per_K": {"a": {"900 K": -476}, "c": {"900 K": -449}}, "undoped_conductivity_over_relaxation_time_1e18_per_ohm_m_s": {"900 K": 0.00049}, "undoped_conductivity_over_relaxation_time_by_axis_1e18_per_ohm_m_s": {"a": {"900 K": 0.00034}, "c": {"900 K": 0.0008}}, "undoped_carriers_of_each_sign_per_cm3": {"900 K": 9300000000000000.0}, "fermi_level_above_the_conduction_band_bottom_eV": {"300 K": [-0.06, 0.0, 0.12, 0.45], "600 K": [-0.18, -0.06, 0.1, 0.44], "900 K": [-0.33, -0.15, 0.06, 0.42]}, "conductivity_mass_in_electron_masses": {"300 K": [0.57, 0.58, 0.65, 1.0], "600 K": [0.63, 0.64, 0.69, 1.0], "900 K": [0.7, 0.7, 0.75, 1.1]}, "seebeck_mass_in_electron_masses": {"300 K": [0.57, 0.57, 0.61, 0.79], "600 K": [0.6, 0.61, 0.63, 0.84], "900 K": [0.64, 0.65, 0.67, 0.89]}, "highest_power_factor_over_relaxation_time_1e10_W_per_m_K2_s": {"300 K": 3.2, "600 K": 8.8, "900 K": null}, "doping_at_that_power_factor_per_cm3": {"300 K": 4e+19, "600 K": 1e+20, "900 K": null}, "seebeck_coefficient_at_that_power_factor_microvolt_per_K": {"300 K": -133, "600 K": -132, "900 K": null}, "gap_of_these_bands_eV": 1.57}, "ground_state": {"method": "r²SCAN", "program": "dft", "energy_above_hull_meV_per_atom": 0, "magnetic_order": "none"}, "notes_on_the_results": {"notes": ["The bands have a gap of 1.57 eV, against a gap of 1.60 eV without spin–orbit coupling.", "Within 0.3 eV of their bottom, the conduction bands have minima at Γ (one valley).", "The sums count the calculated bands' states within 1.2 eV of the band edges, with BoltzTraP2's limit on the Fermi function's argument (fd._FD_XMAX) set to 60. For the second set, our script finds the mean squared velocity at each energy in bins of 0.005 meV, on up to eight randomly shifted k-meshes.", "BoltzTraP2 interpolated the bands from 270 k-points that symmetry leaves distinct, and misses further points near the edges by about 1 meV. The crystal's lattice planes lie up to 10.2 Å apart, so each k-point near a band edge was put on a line of 16 across the zone, at right angles to those planes. As a check, the sums were repeated with lines of half as many, and with a Fourier series that is smoother from one line to the next, each time with other random shifts. That changes the given tables of Seebeck coefficients and conductivities by 5% or less, with a coefficient's size taken as at least 86 μV/K and at most 500. Any that it changes by over 5%, or doesn't give, is null, as is an axis's coefficient wherever its conductivity is. So is any mass or power factor that rests on one, or itself changes by over 10%, or whose best doping isn't settled.", "The undoped values hang on the gap, and the coefficient above all on the assumption that electrons and holes have the same relaxation time. At 900 K they hold only for a perfect crystal, since a real one's defects can outnumber so few carriers. At 300 and 600 K so few carriers cross the gap that they aren't given."]}, "run_times": {"this_property": ["r²SCAN+SOC single point with band energies, 2 runs (8 atoms, 75 k-points): 6 s (bands at 36 k-points) and 10 s (bands at 76 k-points) on 16 vCPUs (AMD EPYC).", "r²SCAN+SOC single point with band energies (8 atoms, 75 k-points, bands at 10 k-points): 8 s on 4 vCPUs (AMD EPYC).", "r²SCAN+SOC single point with band energies (8 atoms, 75 k-points, bands at 178 k-points): 1.7 min on 4 vCPUs (Intel Xeon).", "BoltzTraP2, band interpolation and Boltzmann transport, 3 runs (8 atoms, 6 bands): from 10 s to 13 s (both of those: 270 irreducible k-points) on 4 vCPUs (AMD EPYC), summing to 35 s.", "BoltzTraP2, band interpolation and search for valleys (8 atoms, 6 bands, 98 irreducible k-points): 2 s on 4 vCPUs (AMD EPYC).", "Together these used 14 vCPU-minutes."]}}